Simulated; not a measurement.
{"formula": "Y4Co3Ni", "space_group": "Pmm2", "property": "altermagnetism and spin splitting", "method": {"name": "r²SCAN", "program": "dft", "known_error": "Its classing of a given order agreed with a second analysis for all 137 antiferromagnets in our tests, so it is as sure as the calculated order and structure."}, "notes": ["The remaining notes are on the crystal's structure and ground state.", "r²SCAN puts the magnetic metals Cr, Fe and Co too low in energy beside many of their compounds, so one that has been made can seem unstable, most of all where that element is among its competing phases.", "r²SCAN can give a metal moments that are too large, or that the real one lacks, and can choose the wrong order."], "caution": "The crystal's structure or ground state is in some doubt; see the notes after the results.", "structure": {"cell": {"a": 3.862, "b": 4.035, "c": 10.63}, "sites": [["Y", "1a", 0, 0, 0], ["Y", "1b", 0, 0.5, 0.4969], ["Y", "1c", 0.5, 0, 0.2833], ["Y", "1d", 0.5, 0.5, 0.7828], ["Co", "1a", 0, 0, 0.6956], ["Co", "1b", 0, 0.5, 0.2022], ["Co", "1c", 0.5, 0, 0.5891], ["Ni", "1d", 0.5, 0.5, 0.0745]], "relaxed_in": "r²SCAN", "starting_structure": "a calculated one from the Alexandria database"}, "values": {"is_altermagnet": false, "largest_spin_moment_within_a_sphere_μB": 1.5}, "ground_state": {"method": "r²SCAN", "program": "dft", "energy_above_hull_meV_per_atom": 39, "magnetic_order": "antiferromagnetic"}, "notes_on_the_results": {"notes": ["In the calculated order, spins are parallel out to 3.86 Å, and opposed in all of the Co1–Co1 pairs at 4.03 Å and in all of the Co2–Co2 pairs at 4.03 Å. An element's sites are numbered as they come in the structure. The real crystal's pattern can be another.", "It isn't an altermagnet, since a translation takes one spin's atoms to the other's, which makes the two spins' bands the same at every k-point. None of the orders that were searched is one.", "The remaining notes are on the crystal's structure and ground state.", "In its magnetic order, a distortion shifts atoms by up to 0.02 Å, which is averaged out in the structure that is given."]}}